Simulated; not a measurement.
{"material": "amorphous Si₅₉N₄₁ at 2.867 g/cm³", "nominal_atomic_percent": {"N": 41.0, "Si": 59.0}, "how_its_cells_were_made": "Learned potentials (NEPs) cooled 6 melts of about 100 atoms (starting temperature 3300 to 3700 K) at 5.8 to 26 K/ps, at the stated density. Of several coolings of each, the amorphous one of lowest energy was annealed by the learned potential PET-MAD. The amorphous ones were 5 from NEP89 and 1 from the NEP fitted to PBEsol. VASP, in r²SCAN+rVV10 without spin, then relaxed each glass's atoms at 0 K. Springs hindered gas molecules from forming while it was hot. The density is an input. So fast a quench leaves far more dangling bonds than a real film has, and the composition may really crystallise or unmix.", "cell": "Number 5 of 6. One cell's values scatter about the glass's.", "atoms_in_the_cell": {"N": 40, "Si": 58}, "structure": {"method": "A learned potential's quench, last relaxed in r²SCAN+rVV10 by our DFT code.", "cubic_cell_side_angstrom": 10.824, "positions_angstrom": {"N": [[2.0, 7.66, 5.92], [5.42, 4.88, 8.63], [5.78, 3.84, 4.07], [6.25, 7.89, 4.48], [3.82, 1.05, 4.25], [7.87, 5.87, 3.84], [6.0, 10.37, 3.2], [1.56, 1.04, 2.5], [2.98, 3.73, 8.83], [2.58, 3.44, 4.0], [4.06, 1.66, 8.36], [8.52, 9.62, 4.53], [3.52, 10.23, 1.84], [8.32, 5.18, 7.97], [4.57, 7.51, 2.19], [8.42, 7.39, 6.11], [10.21, 5.23, 9.99], [3.82, 9.0, 4.35], [5.61, 9.25, 0.38], [1.14, 1.55, 8.85], [10.63, 6.41, 7.29], [4.05, 6.16, 4.73], [2.88, 1.69, 0.12], [10.63, 9.11, 6.5], [6.37, 2.95, 7.51], [9.99, 5.46, 2.09], [7.78, 8.5, 2.16], [10.07, 1.09, 6.95], [6.32, 5.55, 6.15], [3.52, 9.68, 8.89], [10.33, 7.56, 4.05], [4.17, 3.68, 6.26], [1.15, 8.0, 8.84], [10.61, 3.69, 7.54], [10.05, 4.88, 4.95], [2.83, 8.1, 0.22], [1.82, 2.01, 6.22], [8.64, 7.91, 8.77], [1.79, 4.94, 6.1], [1.32, 10.29, 10.71]], "Si": [[8.94, 1.65, 5.75], [9.59, 6.03, 3.71], [5.66, 2.13, 4.43], [4.3, 10.35, 3.41], [2.57, 3.47, 5.72], [8.9, 0.6, 1.85], [2.4, 0.5, 5.48], [7.06, 4.54, 1.05], [6.19, 10.12, 7.2], [2.33, 6.2, 5.03], [2.89, 2.06, 3.07], [8.32, 0.14, 10.14], [4.12, 8.78, 1.12], [10.08, 10.33, 7.66], [6.05, 0.01, 10.64], [0.11, 4.96, 6.42], [0.78, 7.82, 7.15], [3.16, 8.99, 5.94], [9.47, 4.16, 8.8], [10.71, 3.79, 2.29], [3.85, 2.78, 1.07], [2.27, 0.36, 1.05], [4.59, 3.35, 7.98], [3.2, 5.04, 1.14], [9.51, 8.47, 5.31], [5.31, 6.23, 0.97], [2.68, 5.2, 9.62], [4.46, 8.53, 7.83], [2.68, 2.13, 9.29], [0.52, 2.13, 7.39], [8.26, 2.5, 10.04], [6.12, 2.39, 0.61], [6.74, 4.64, 7.58], [9.42, 0.23, 4.04], [5.03, 4.82, 5.3], [7.35, 4.28, 3.34], [0.16, 0.45, 9.81], [6.68, 1.1, 2.57], [2.17, 9.06, 9.77], [8.7, 7.78, 10.49], [4.68, 7.56, 3.89], [9.31, 9.11, 1.48], [0.75, 6.41, 9.77], [10.1, 2.14, 0.66], [8.95, 6.73, 7.58], [7.13, 9.11, 3.62], [8.09, 9.54, 8.32], [0.39, 8.46, 2.78], [0.9, 10.7, 3.71], [4.71, 6.31, 9.32], [4.7, 0.16, 8.79], [7.19, 6.66, 5.2], [9.43, 3.37, 4.28], [1.62, 7.12, 1.07], [9.17, 5.66, 0.55], [1.88, 4.77, 3.08], [6.7, 1.61, 6.47], [6.79, 8.02, 0.79]]}}, "density": {"method": "It's an input.", "g_per_cm3": 2.87}, "pressure": {"method": "The static pressure at that density, in r²SCAN+rVV10 by our DFT code.", "known_error": "It was within 1.5 GPa of VASP's in 19 films. It depends on the quench, and isn't a prediction of a deposited film's stress.", "gpa": 1.8}, "thermal_conductivity": {"method": "Calculated by the harmonic theory of Allen and Feldman, in r²SCAN+rVV10 without spin, by our plane-wave PAW DFT code. That relaxed the cell's atoms again at its volume, to 0.003 eV/Å, and found its force constants by perturbation theory, at 500 eV and the k-point (¼, ¼, ¼). They were interpolated to 4×4×4 wavevectors. The long-ranged forces of the Born charges are left out in this cell, where the filled and empty levels at that k-point, which may be a defect's, lie within 0.5 eV, and the levels there are smeared by 0.05 eV. A mode's diffusivity sums its couplings to the others by the heat flux, and we gave that sum's delta function a Gaussian's standard deviation of 1.5 meV, which is four spacings of the lower half of the modes. The modes have Bose–Einstein statistics, and the structure is frozen at every temperature. Anharmonicity, the long free paths of sound waves, any electrons' heat and a film's interfaces are left out.", "known_error": "It failed its check, and can read far too low. For 17 films of silicon nitride, silicon and carbon at room temperature, it gave a median 0.7 of the measured value, and 0.4 to 1.0 for eight in ten. It told them apart no better than one constant does. Hydrogenated silicon came out at a third of the measured value, and a bulk diamond-like carbon at under a tenth. Three carbon films read 0.8 to 1.5 at room temperature, and 0.4 to 0.9 at 100 K.", "cautions": ["Some of these results are doubtful; see the notes after them."], "at_300_k_w_per_m_k": 1.05, "along_x_y_and_z_at_300_k_w_per_m_k": [1.01, 1.14, 0.999], "by_temperature_w_per_m_k": {"100 K": 0.469, "150 K": 0.708, "200 K": 0.869, "250 K": 0.977, "300 K": 1.05, "400 K": 1.14, "500 K": 1.19, "600 K": 1.22}, "notes_on_the_results": {"cautions": ["In this cell, halving or doubling the Gaussian changes the value at 100 K by 17%."]}}, "run_times": ["r²SCAN+rVV10 relaxation, perturbation theory and Allen–Feldman sums in our DFT code (98 atoms): 454 s on 16 vCPUs (AMD EPYC)."]}